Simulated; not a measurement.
{"formula": "C23H12OS2", "space_group": "C2", "property": "relaxed structure and formation energy", "method": {"name": "r²SCAN+rVV10", "program": "dft", "known_error": "On molecular and organic crystals with hydrogen in our tests, none with a Hubbard U, it put 14 formation energies 0.1 eV per atom below their measured enthalpies, and made volumes 5% too small, on average. Its competing phases and elements may have used any of our builds. Put on one zero, their energies agreed within 0.13 meV per atom in nine of ten, but about one magnetic run in fifty ended in another state."}, "notes": ["The hull is built from a list of measured and predicted phases of these elements, in the same method. Most of those were relaxed by a learned potential and then loosely by DFT, which in a few left the potential's cell as it was.", "The formation energy leaves out zero-point energy, which matters with so much hydrogen.", "The cohesive energy is relative to free atoms, and not to free molecules.", "An organic compound can lie far above the hull and still keep, since its bonds change only over high barriers.", "The groups are judged by their atoms' distances, and leave out bonds to metals.", "A label such as C1 counts that element's sites, in the structure's order.", "The formation energy is relative to graphite, H₂ molecules, O₂ molecules and orthorhombic S₈.", "Our list of phases has no other structure of this formula, so none was compared."], "caution": "Some of these results are doubtful; see the notes after them.", "structure": {"cell": {"a": 39.866, "b": 3.807, "c": 10.13, "beta": 90.46}, "sites": [["C", "4c", 0.0139, 0.0092, 0.2709], ["C", "4c", 0.0325, 0.9824, 0.1579], ["C", "4c", 0.0639, 0.824, 0.1792], ["C", "4c", 0.0639, 0.4629, 0.8215], ["C", "4c", 0.0662, 0.5216, 0.6845], ["C", "4c", 0.0698, 0.7279, 0.3097], ["C", "4c", 0.0892, 0.3042, 0.8935], ["C", "4c", 0.0951, 0.4216, 0.6195], ["C", "4c", 0.0988, 0.5604, 0.3632], ["C", "4c", 0.1075, 0.4433, 0.4862], ["C", "4c", 0.1188, 0.1932, 0.8305], ["C", "4c", 0.1211, 0.2574, 0.6946], ["C", "4c", 0.1288, 0.4779, 0.2769], ["C", "4c", 0.142, 0.2845, 0.4849], ["C", "4c", 0.1465, 0.025, 0.8917], ["C", "4c", 0.1495, 0.1667, 0.6177], ["C", "4c", 0.1555, 0.3055, 0.3614], ["C", "4c", 0.1741, 0.9335, 0.8176], ["C", "4c", 0.1761, 0, 0.681], ["C", "4c", 0.1873, 0.2115, 0.3073], ["C", "4c", 0.1984, 0.2605, 0.1789], ["C", "4c", 0.2316, 0.1485, 0.1598], ["C", "4c", 0.2462, 0.0141, 0.272], ["H", "4c", 0.0106, 0.1234, 0.7162], ["H", "4c", 0.024, 0.0786, 0.0627], ["H", "4c", 0.0413, 0.5503, 0.8715], ["H", "4c", 0.0455, 0.647, 0.6337], ["H", "4c", 0.0822, 0.7766, 0.1036], ["H", "4c", 0.0868, 0.2683, 0.999], ["H", "4c", 0.1457, 0.9653, 0.9962], ["H", "4c", 0.1828, 0.3782, 0.1035], ["H", "4c", 0.195, 0.8024, 0.8658], ["H", "4c", 0.1982, 0.9161, 0.6287], ["H", "4c", 0.229, 0.404, 0.7151], ["H", "4c", 0.2445, 0.1657, 0.0662], ["O", "4c", 0.1309, 0.5392, 0.1598], ["S", "4c", 0.0351, 0.8412, 0.4035], ["S", "4c", 0.2192, 0.0234, 0.4015]], "relaxed_in": "r²SCAN+rVV10", "before_relaxation": {"source": "a measured one from the Crystallography Open Database", "space_group": "C2", "cell": {"a": 40.457, "b": 3.942, "c": 10.236, "beta": 91.36}, "sites": [["C", "4c", 0.0147, 0, 0.2773], ["C", "4c", 0.0306, 0.9614, 0.1686], ["C", "4c", 0.0616, 0.8082, 0.1807], ["C", "4c", 0.0653, 0.4418, 0.8179], ["C", "4c", 0.0676, 0.516, 0.6841], ["C", "4c", 0.0692, 0.7373, 0.3167], ["C", "4c", 0.0895, 0.2891, 0.8875], ["C", "4c", 0.0961, 0.4318, 0.6199], ["C", "4c", 0.0991, 0.5822, 0.3686], ["C", "4c", 0.1083, 0.467, 0.4884], ["C", "4c", 0.1197, 0.1859, 0.8261], ["C", "4c", 0.1217, 0.2651, 0.692], ["C", "4c", 0.1285, 0.5109, 0.2831], ["C", "4c", 0.1422, 0.3156, 0.4865], ["C", "4c", 0.1472, 0.021, 0.8835], ["C", "4c", 0.1499, 0.1895, 0.6151], ["C", "4c", 0.1547, 0.3434, 0.3665], ["C", "4c", 0.1744, 0.9452, 0.8116], ["C", "4c", 0.1758, 0.0205, 0.6779], ["C", "4c", 0.1869, 0.2457, 0.3099], ["C", "4c", 0.1963, 0.2799, 0.1749], ["C", "4c", 0.2289, 0.1644, 0.1623], ["C", "4c", 0.2436, 0.0444, 0.2715], ["H", "4c", 0.0064, 0.0922, 0.718], ["H", "4c", 0.0218, 0.0316, 0.0883], ["H", "4c", 0.046, 0.5015, 0.8601], ["H", "4c", 0.0502, 0.6207, 0.6392], ["H", "4c", 0.0754, 0.759, 0.1117], ["H", "4c", 0.0868, 0.2489, 0.9761], ["H", "4c", 0.1469, 0.9623, 0.9715], ["H", "4c", 0.1829, 0.3645, 0.1074], ["H", "4c", 0.1925, 0.841, 0.8526], ["H", "4c", 0.1942, 0.9566, 0.6311], ["H", "4c", 0.235, 0.4565, 0.7242], ["H", "4c", 0.2396, 0.1714, 0.083], ["O", "4c", 0.1303, 0.5792, 0.169], ["S", "4c", 0.037, 0.8625, 0.4078], ["S", "4c", 0.2182, 0.0719, 0.401]]}}, "values": {"formation_energy_eV_per_atom": 0.057, "energy_above_hull_meV_per_atom": 226, "cohesive_energy_eV_per_atom": 5.58, "band_gap_eV": 0.77, "gap_is_direct": false, "least_direct_gap_eV": 0.82, "density_g_per_cm3": 1.59, "volume_Å3_per_atom": 10.11, "magnetic_order": "none", "covalent_groups_of_non_metals_per_formula_unit": {"C23H12OS2": 1}, "dimensions_of_bonding": 0, "is_polar": true, "nearest_neighbours_Å": {"C–H": 1.08, "C–O": 1.21, "C–C": 1.37, "C–S": 1.7}, "neighbours": {"C1 and C23": "1 H at 1.08 Å, 1 C at 1.37 Å and 1 S at 1.70 Å (C–C–S 111°)", "C2, C3, C4, C5, C7, C15, C18, C19, C21 and C22": "1 H at 1.08 to 1.09 Å and 2 C at 1.37 to 1.41 Å (C–C–C 113 to 123°)", "C6 and C20": "2 C at 1.39 to 1.43 Å (127 to 128° apart) and 1 S at 1.74 Å", "C8, C9, C10, C12, C14, C16 and C17": "3 C at 1.37 to 1.52 Å", "C11": "3 C (1 at 1.40 and 2 at 1.41 Å)", "C13": "1 O at 1.21 Å and 2 C at 1.51 and 1.52 Å", "H1, H2, H3, H4, H5, H6, H7, H8, H9, H10, H11 and H12": "1 C at 1.08 to 1.09 Å", "O": "1 C at 1.21 Å", "S1 and S2": "2 C at 1.70 to 1.74 Å (93° apart)"}, "lowest_mixture_of_other_formulas": [{"formula": "C", "share_of_atoms": 0.539}, {"formula": "CH4", "space_group": "I-43m", "share_of_atoms": 0.329, "formation_energy_eV_per_atom": -0.258, "structure_is_from": "the Materials Project"}, {"formula": "H2O", "space_group": "R-3", "share_of_atoms": 0.079, "formation_energy_eV_per_atom": -1.067, "structure_is_from": "the Materials Project"}, {"formula": "S", "share_of_atoms": 0.053}], "energy_above_that_mixture_meV_per_atom": 226}, "measured": ["Measured at 292 K: a = 40.457 Å, b = 3.942 Å, c = 10.236 Å and β = 91.36° (Bai et al., Crystal Growth & Design, 2014; COD 4517060). The relaxed volume is 5.8% smaller. In the measured cell, the relaxed fractional coordinates put every atom but H within 0.20 Å of its measured place, and every H within 0.37 Å. A measured place of H is often rough, above all where it was found with X-rays, which hardly see H and put it too near the atom that it is bonded to. One C atom's nearest S in the measured crystal lies at 1.69 Å, and in the relaxed one those two lie 1.74 Å apart. Either the calculation or the measurement may be at fault, since published coordinates are often much less sure than the cell.", "Measured: volume 10.74 Å³/atom (292 K, diffraction)."], "notes_on_the_results": {"notes": ["DFT reaches this structure both by itself and after a learned potential has taken the relaxation's first steps. No distortion of lower symmetry was looked for, except any that an order of spins or orbitals brings, so the crystal may be unstable against one.", "Its volume ends 6% smaller than in the measured structure from which it began. The calculation leaves out thermal and zero-point expansion.", "The strongest bonds, judged by their lengths, form separate C₂₃H₁₂OS₂ groups, and the shortest contact between those is H–H at 2.16 Å. Between atoms other than H it is C–O at 3.28 Å.", "No moments survive from a start with parallel spins.", "The band gap is indirect, from a point near k = (0.26, 0.26, 0.49) to the zone-boundary point k = (0.5, 0.5, −0.5). The least direct gap lies at the zone-boundary point k = (0.5, 0.5, −0.5). Here k is in the reciprocal axes of the conventional cell.", "In our tests on crystals of molecules, so narrow a gap in r²SCAN+rVV10 was typically 25 to 40% narrower than HSE06's, which may itself be too narrow."]}, "run_times": {"relaxation_and_ground_state": ["The learned potential PET-MAD, first guess at the structure, which DFT may not use (76 atoms): 55 s on 4 vCPUs (AMD EPYC).", "r²SCAN+rVV10 single point, 2 runs (76 atoms, 24 k-points, spin-polarised): 39 to 41 s each on 16 vCPUs (Intel Xeon).", "r²SCAN+rVV10 relaxation, 5 runs (76 atoms): from 30 s (24 k-points, 2 steps) to 88 s (40 k-points, 12 steps) on 16 vCPUs (Intel Xeon), summing to 4.8 min.", "r²SCAN+rVV10 single point with band energies, 2 runs (76 atoms, 45 k-points): 48 s (bands at 39 k-points) and 72 s (bands at 100 k-points) on 16 vCPUs (Intel Xeon).", "Together these used 2.2 vCPU-hours."]}}